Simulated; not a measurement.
{"formula": "La6MgCu2", "space_group": "Immm", "property": "orbital make-up of the electronic states", "method": {"name": "r²SCAN, with Löwdin's projections of the states", "program": "our DFT code", "known_error": "In our tests on 61 crystals, our DFT code and VASP agreed within 0.05 eV on a centre and 1 point on a share nine times in ten, but another choice of orbitals often changes a share by 10 to 60% of itself, and typically moves a centre by 0.1 eV, or by 0.3 for an early metal's d and 0.7 for a metal's p."}, "notes": ["Our DFT code projects the states on free atoms' orbitals, made orthogonal by Löwdin's method, and our own script averages over energy, so counts and shares are approximate.", "A shell's centre is the mean energy of the middle 80% of its filled states, over all its element's atoms, and its marks are the means around their 10% and 90% points. Its count includes its share of the bonds, so a formally empty shell has one too.", "Energies are from the Fermi level, and states are counted down to −12 eV, or −17 for La 5d. A shell may have gaps between its marks, so its centre is a mean and needn't be a level. Weight in a distant band can pull a mark far out, and the centre too.", "Densities of states are of both spins, and are converged to about 5%, except beside narrow peaks and in dips. Those at the Fermi level are averaged over about 0.1 eV, so beside a steep edge they take in its tail.", "The rest of the states lies in shells that aren't named, such as most elements' outer s, or in no orbital, as between the atoms. Most metals' empty p shells aren't projected on, so their neighbours' counts and shares take in part of that weight.", "The d shell of La is wide enough to take in part of the neighbours' states, so its weight in the filled states and at the Fermi level can be too high.", "The f shell of La is empty in the free atom, so its count is mixed in from other states, and its weight in the filled states and at the Fermi level depends much on the projection."], "values": {"filled_shells": {"La 5d": {"electrons_per_atom": 2.4, "centre_eV": -1.15, "lower_mark_eV": -3.3, "upper_mark_eV": -0.2}, "La 4f": {"electrons_per_atom": 0.1, "centre_eV": -0.99, "lower_mark_eV": -3.4, "upper_mark_eV": -0.1}, "Cu 3d": {"electrons_per_atom": 9.6, "centre_eV": -3.36, "lower_mark_eV": -3.7, "upper_mark_eV": -3.1}}, "states_at_the_fermi_level_per_eV_per_atom": 1.07, "mean_states_per_eV_per_atom_in_ranges_from_the_fermi_level": {"−1.5 to 0 eV": 1.0, "−0.3 to 0 eV": 1.09, "0 to 0.3 eV": 1.18, "0 to 1.5 eV": 1.54}, "shares_at_the_fermi_level_percent": {"La 5d": 72, "La 4f": 7, "Cu 3d": 2, "the rest": 19}, "states_at_the_fermi_level_per_eV_per_atom_of_its_element": {"La 5d": 1.16, "La 4f": 0.12, "Cu 3d": 0.092}}, "structure": {"cell": {"a": 9.6, "b": 10.623, "c": 11.049}, "sites": [["La", "8l", 0, 0.193, 0.2321], ["La", "8m", 0.3149, 0, 0.3288], ["La", "8n", 0.2938, 0.177, 0], ["Mg", "2a", 0, 0, 0], ["Mg", "2c", 0.5, 0.5, 0], ["Cu", "4g", 0, 0.3201, 0], ["Cu", "4j", 0.5, 0, 0.117]], "relaxed_in": "r²SCAN", "starting_structure": "a calculated one from the Alexandria database"}, "ground_state": {"method": "r²SCAN", "program": "our DFT code", "energy_above_hull_meV_per_atom": 39, "magnetic_order": "none"}, "notes_on_the_results": {"notes": ["Within 1.5 eV of the Fermi level the density of states, per eV and atom and averaged over about 0.1 eV, is highest (1.98) at +1.30 eV. Within 1.5 eV of the Fermi level it is lowest (0.80) at −1.45 eV."]}, "run_times": {"this_property": ["Our DFT code, r²SCAN single point with density of states (18 atoms, 5×5×5 k-mesh, 9×9×9 k-mesh for the density of states): 3.0 min on 16 vCPUs (Intel Xeon)."]}}